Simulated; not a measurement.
{"formula": "PdAu6Zn2", "space_group": "C2/m", "property": "Bader charges", "method": {"name": "r²SCAN, with Bader's analysis of the density", "program": "our DFT code", "known_error": "In our tests on over 100 crystals, our DFT code's and VASP's mean charges of an element differed by 0.01 e in the median, and by about 0.3 e at most, in perchlorates, where our DFT code's match a calculation with all the electrons."}, "notes": ["Sites are numbered by element in the order of the structure's list, and are given only where an element's atoms differ by 0.05 e or more.", "A Bader charge is not an oxidation state: in a salt it's usually smaller, and in an alloy it also counts how the atoms share the space.", "Our own script averages the atoms' charges, and gives any maximum of the density on a bond between two like atoms of a non-metal or metalloid to those atoms.", "Electrons between the atoms, as in an electride, count as an atom's unless the density has a maximum there.", "The values leave out spin–orbit coupling."], "structure": {"cell": {"a": 7.603, "b": 4.848, "c": 8.379, "beta": 102.74}, "sites": [["Pd", "2a", 0, 0, 0], ["Au", "4i", 0.0271, 0, 0.342], ["Au", "4i", 0.3241, 0, 0.8888], ["Au", "4i", 0.351, 0, 0.234], ["Zn", "4i", 0.3229, 0, 0.5704]], "relaxed_in": "r²SCAN", "starting_structure": "a calculated one from the Alexandria database"}, "values": {"mean_charges_e": {"Pd": 0.06, "Au": -0.22, "Zn": 0.62}, "charges_of_unlike_sites_e": {"Au1": -0.33, "Au2": -0.13, "Au3": -0.18}, "mean_basin_volumes_Å3": {"Pd": 15.7, "Au": 18.5, "Zn": 12.0}}, "ground_state": {"method": "r²SCAN", "program": "our DFT code", "energy_above_hull_meV_per_atom": 88, "magnetic_order": "none"}, "notes_on_the_results": {"notes": ["The remaining notes are on the crystal's structure and ground state.", "Another structure of this formula, one from Alexandria in space group C2/m too but with its atoms arranged differently, lies 67 meV per atom below the crystal."]}, "run_times": {"this_property": ["Our DFT code, r²SCAN single point with Bader charges (9 atoms, 605 k-points): 20 s on 16 vCPUs (Intel Xeon)."]}}